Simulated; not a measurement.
{"formula": "FeRhO4", "space_group": "P2_1/c", "property": "band gap", "method": {"name": "HSE06, without phonons or spin–orbit coupling", "program": "dft", "known_error": "In our tests HSE06 and r²SCAN disagreed on which magnets are half-metals, as on Co₂MnSi and Co₂FeSi, and we have no test of one spin's gap against measurement."}, "notes": ["HSE06 exaggerates a metal's splitting of the spins, and can make a half-metal of one that really has no such gap, or no moments.", "The calculation keeps the crystal's symmetry, so it could miss a gap that needs orbitals or charges to order, or atoms to pair.", "Spin–orbit coupling, which is left out, can open a gap in a partly filled 4d or 5d shell.", "An atomic sphere holds only a third to three quarters of a 4d or 5d ion's spin.", "The remaining notes are on the crystal's structure and ground state.", "r²SCAN+U can choose the wrong magnetic order, or give one to a crystal that really has none."], "caution": "Some of these results are doubtful; see the notes after them.", "structure": {"cell": {"a": 5.456, "b": 4.459, "c": 5.458, "beta": 111.89}, "sites": [["Fe", "2a", 0, 0, 0], ["Rh", "2d", 0.5, 0, 0.5], ["O", "4e", 0.1586, 0.2022, 0.3477], ["O", "4e", 0.3443, 0.7089, 0.6584]], "relaxed_in": "r²SCAN+U (U = 2.5 eV on Fe)", "starting_structure": "a calculated one from the Alexandria database"}, "values": {"band_gap_eV": 0.0, "gap_of_one_spin_eV": 2.45, "sizes_of_the_largest_moments_within_atomic_spheres_μB": {"Fe": 3.8, "Rh": 0.67, "O": 0.11}}, "ground_state": {"method": "r²SCAN+U", "program": "dft", "energy_above_hull_meV_per_atom": 80, "band_gap_eV": 0.0, "magnetic_order": "ferrimagnetic"}, "notes_on_the_results": {"notes": ["The valence and conduction bands overlap, by at least 0.25 eV.", "It is a half-metal in HSE06: the minority spin has a gap of 2.45 eV, with the Fermi level about 0.7 eV above the gap's lower edge.", "HSE06's state is the lower of two that were found with the d or f orbitals filled differently, by 91 meV per atom.", "In r²SCAN+U it isn't a half-metal.", "The remaining notes are on the crystal's structure and ground state.", "The crystal comes out as a metal with its U, which suits insulators: a U favours moments, and an order of charges or orbitals that would open a gap can be missed.", "The ground state leaves out spin–orbit coupling, which is strong on Rh, and can change or remove the moments, and with them the order and any gap."]}, "run_times": {"this_property": ["HSE06 single point with band energies, 2 runs (12 atoms, 126 k-points, bands at 15 k-points, spin-polarised): 8.1 to 9.3 min each on 16 vCPUs (AMD EPYC).", "PBEsol+U single point, 6 runs (12 atoms, 24 k-points, spin-polarised): 7 to 10 s each on 4 vCPUs (AMD EPYC), summing to 51 s.", "PBEsol+U search for the lowest filling of the orbitals (12 atoms, 24 k-points, spin-polarised, light settings): 14 s on 4 vCPUs (AMD EPYC).", "Together these used 4.7 vCPU-hours."]}}